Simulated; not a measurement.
{"formula": "ZrSi2", "space_group": "Pnma", "property": "vacancy", "of": {"defect": "Zr vacancy", "charge": 0}, "method": {"name": "r²SCAN supercell, relaxed in a fixed cell", "program": "dft", "known_error": "In 25 pure metals the vacancy's energy was 0.3 eV from the measured one on average and up to 1.1 eV off; no alloy or metallic compound was checked, and of magnetic compounds only two oxides, whose O vacancies were 0.3 and 0.9 eV too high."}, "notes": ["It is in a supercell of 48 atoms that repeats every 9.5 Å.", "In the compound the chemical potential of Zr is at most its element's, and wherever it is lower, the vacancy costs less by as much."], "structure": {"cell": {"a": 6.112, "b": 3.624, "c": 9.214}, "sites": [["Zr", "4c", 0.1674, 0.25, 0.129], ["Si", "4c", 0.1279, 0.25, 0.4368], ["Si", "4c", 0.167, 0.25, 0.8243]], "relaxed_in": "r²SCAN", "starting_structure": "a calculated one from the Alexandria database"}, "values": {"formation_energy_with_its_atom_put_in_its_element_eV": 4.82, "the_same_with_no_atom_moved_eV": 5.14, "element_as": "ω-Zr (space group P6/mmm, lower in r²SCAN than its usual form)", "change_of_net_moment_muB": 0.0}, "ground_state": {"method": "r²SCAN", "program": "dft", "energy_above_hull_meV_per_atom": 64, "magnetic_order": "none"}, "notes_on_the_results": {"notes": ["Relaxing moves the nearest atoms: 9 Si by 0.02 to 0.17 Å inwards.", "A learned potential (PET-OMat) gave DFT its first guess, and found no other low minimum by pushing the atoms around this vacancy.", "The remaining notes are on the crystal's structure and ground state.", "The crystal lies 64 meV per atom above another structure of this formula, a measured one (COD 1532424) in space group Cmcm."]}, "run_times": {"this_property": ["The learned potential PET-OMat, relaxations of a supercell with a vacancy (47 atoms, 1 defect position): 15 s on 16 vCPUs (AMD EPYC).", "r²SCAN relaxation in a fixed cell, 2 runs (3×3×3 k-mesh): 22 s (48 atoms, 4 steps) and 29 s (47 atoms, 5 steps) on 16 vCPUs (Intel Xeon).", "r²SCAN single point, 5 runs: from 8 s (47 atoms, 3×3×3 k-mesh) to 39 s (47 atoms, 192 k-points) on 16 vCPUs, summing to 1.8 min.", "r²SCAN single point (12 atoms, 108 k-points): 10 s on 4 vCPUs (Intel Xeon).", "Together these used 46 vCPU-minutes.", "Its runs, timed or not, include those on the perfect crystal, but not any shared ones behind its element's energy."]}}